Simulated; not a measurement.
{"formula": "HgP2", "space_group": "P4_32_12", "property": "point defect", "of": {"defect": "P vacancy", "site": ["P", "8b", 0.0181, 0.0192, 0.6257]}, "method": {"name": "DD-RSH-CAM supercell at one k-point, with the atoms held where r²SCAN left them after a search in PBEsol, and corrected for its size", "program": "VASP 6.6.1, with our DFT code for the band gap and the permittivities, and pydefect 0.10.1 for the correction"}, "notes": ["VASP then ran DD-RSH-CAM on four of the defect's structures and on the perfect cell, with the atoms held. Those are the states that were stable in r²SCAN or might become so, and the hybrid hasn't tested any other charge. The valence-band top is the perfect cell's highest level, moved by r²SCAN's step from its k-point to the true top, and the gap of 1.8 eV is DD-RSH-CAM's by our DFT code. These values leave out spin–orbit coupling, which hardly changes the ground state's gap. DD-RSH-CAM's share of exact exchange falls from 100% at short range to 8% at long range, which is the inverse of the crystal's electronic permittivity, and is half way between at 0.4 Å.", "The remaining notes are on the crystal's structure and ground state.", "The gap in r²SCAN is typically 20 to 30% too narrow, by our tests."], "caution": "Some of these results are doubtful; see the notes after them.", "values": {"host_band_gap_eV": 1.78, "stable_charges": [1, 0, -1], "further_charges_may_be_stable": true, "transition_levels": [{"charges": "+1/0", "above_valence_band_eV": 0.41, "below_conduction_band_eV": 1.37}, {"charges": "0/-1", "above_valence_band_eV": 0.75, "below_conduction_band_eV": 1.03}]}, "structure": {"cell": {"a": 5.291, "c": 19.747}, "sites": [["Hg", "8b", 0.1294, 0.3486, 0.2047], ["P", "8b", 0.0181, 0.0192, 0.6257], ["P", "8b", 0.1892, 0.708, 0.4343]], "relaxed_in": "r²SCAN", "starting_structure": "a guess, made by putting other elements into another crystal's structure, and relaxing or resizing it with learned potentials"}, "ground_state": {"method": "r²SCAN", "program": "our DFT code", "energy_above_hull_meV_per_atom": 0, "magnetic_order": "none"}, "notes_on_the_results": {"notes": ["Charges from +3 to −1 were calculated, in a supercell of 96 atoms whose images lie 10.6 Å apart. There, at one mean-value k-point, away from Γ, VASP relaxed 15 defect structures with PBEsol, and then, with r²SCAN, the best at each charge that the defect held. A relaxation stops, often at its first step in the second functional, once it is predicted to gain under 4 meV more in the first or 8 meV in the second, and that gain is counted. One that runs out of steps may have up to 50 meV left. The size correction (after Kumagai and Oba) uses a static permittivity of 15.4 to 15.8 by axis. Of two sites it is on the one that is lowest at a charge of +1, by 0.22 eV in PBEsol. Its other charges were started only there, and on another site its levels may differ.", "As the Fermi level rises through the gap, the defect's charge seems to go from +1 to 0, then −1. (+1/0) lies 0.41 eV above the valence-band top and 1.37 eV below the conduction-band bottom. (0/−1) lies 0.75 eV above the valence-band top and 1.03 eV below the conduction-band bottom.", "Counting from the valence-band top, the study from r²SCAN's energies, in HSE06's gap of 1.8 eV, has (+1/0) at 0.51 eV; (0/−1) at 0.75 eV. That puts (+1/0) 1.31 eV and (0/−1) 1.07 eV below HSE06's conduction-band bottom. Not all of that study's levels are settled.", "At a charge of +1, its 2 nearest P (at first 2.17 to 2.21 Å away) move by up to 0.4 Å outwards and 0.4 Å inwards, and its 2 nearest Hg (at first 2.61 Å away) move about 0.35 Å outwards. At a charge of 0, with one unpaired electron and 38% of the atoms' spin on one P, its 2 nearest P (at first 2.17 to 2.21 Å away) move by 0.1 to 0.4 Å inwards, and its 2 nearest Hg (at first 2.61 Å away) move about 0.35 Å outwards. At a charge of −1, its 2 nearest P (at first 2.17 to 2.21 Å away) move about 0.3 Å inwards, and its 2 nearest Hg (at first 2.61 Å away) move about 0.3 Å outwards.", "The study in r²SCAN has these doubts, which the hybrid hasn't tested. A separate search, for the crystal's doping limits, found this defect lower, with a formation energy at the valence-band top of 5.46 eV at a charge of −3, though perhaps on another site. So a stable charge or a level may be missing or wrong here.", "Another form of this crystal is 3 meV per atom lower, so this one may be unstable to a distortion that this supercell can't hold."], "on_the_method": {"known_error": "This sort of defect wasn't checked systematically, but donors' levels deeper than 0.1 eV were 0.4 eV from measured ones on average, and anion vacancies' 0.2 eV."}}, "run_times": {"this_property": ["Our DFT code, r²SCAN DFPT permittivity and Born charges with their ground state (24 atoms, 50 k-points, further k-points of its own for the field's response): 69 s on 16 vCPUs (AMD EPYC).", "Our DFT code, RPA@r²SCAN dielectric matrix at one q-point with its ground state (24 atoms, 4 k-points, 2,306 empty bands, 100 eV screening cutoff): 2.0 min on 16 vCPUs (AMD EPYC).", "Our DFT code, DD-RSH-CAM single point (24 atoms, 36 k-points): 3.6 min on 32 vCPUs (Intel Xeon).", "Our DFT code, DD-RSH-CAM's screened stand-in single point with band energies (24 atoms, 36 k-points, bands at 2 k-points): 3.6 min on 32 vCPUs (Intel Xeon).", "Our DFT code, r²SCAN single point (24 atoms, 18 k-points): 10 s on 4 vCPUs (AMD EPYC).", "Our DFT code, HSE06 single point with band energies (24 atoms, 36 k-points, bands at 2 k-points): 2.8 min on 32 vCPUs (Intel Xeon).", "Our DFT code, r²SCAN single point with band energies (24 atoms, 36 k-points, bands at 4 k-points): 19 s on 4 vCPUs (AMD EPYC).", "Our DFT code, r²SCAN DFPT Γ-point phonons, permittivity and Born charges with their ground state (24 atoms, 50 k-points, further k-points of its own for the field's response): 3.1 min on 16 vCPUs (AMD EPYC).", "pydefect, finite-size charge corrections, 18 runs: 2 to 4 s each on 4 vCPUs, summing to 52 s.", "Its runs, timed or not, include those on the perfect crystal, and the semilocal search for the defect's structures."]}}